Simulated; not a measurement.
{"formula": "LiWMoO3(PO4)2", "space_group": "Cm", "property": "magnetic ordering temperature, exchange couplings and magnons", "method": {"name": "r²SCAN+U (U = 3 eV on W and 2.7 eV on Mo) fit to collinear orders' energies, with a classical Monte Carlo", "program": "The DFT code and UppASD 6.0.2", "known_error": "On oxides and fluorides with a U it was mostly too low, and came within a quarter of the measured ordering temperature for 7 of 9 in our first test but only 1 of 11 in a second, where it gave 0.1 to 2 times the measured one, and it was far too high for a ferromagnetic iodide."}, "notes": ["These values belong to the calculated collinear order, which may well not be the real one, and another order would have others.", "The couplings are from the energies of collinear orders, with the relaxed crystal held. 10 runs were made, in cells of up to 32 atoms. The k-meshes have 24 to 36 points.", "The model leaves out anisotropy, which can hold a collinear order against a small gain.", "The Curie–Weiss temperature is much rougher than an ordering temperature, and can have the wrong sign where couplings compete.", "A coupling's neighbours are the number of such pairs that an atom of its first site has, on average.", "With the same couplings, quantum spins S would have mean-field and Curie–Weiss temperatures (S + 1)/S times as large as these classical ones.", "With a U the couplings and magnons may still be too strong. Classical spins order too low, which can hide that in the temperature.", "The values leave out spin–orbit coupling.", "The remaining notes are on the crystal's structure and ground state.", "The gap in r²SCAN+U may be too narrow, but a U on Mo or W can also open a gap in a crystal that is really a metal.", "r²SCAN+U can choose the wrong magnetic order, or give one to a crystal that really has none.", "A U can give moments to a compound with one d electron that really has none, as it does the metal SrVO₃, and VO₂, whose ions really pair."], "caution": "Some of these results are doubtful; see the notes after them.", "structure": {"cell": {"a": 8.18, "b": 6.383, "c": 7.75, "beta": 102.42}, "sites": [["Li", "2a", 0, 0, 0], ["W", "2a", 0.3348, 0, 0.7672], ["Mo", "2a", 0.6448, 0, 0.208], ["P", "2a", 0.2361, 0, 0.3134], ["P", "2a", 0.7401, 0, 0.6527], ["O", "2a", 0.1539, 0, 0.845], ["O", "2a", 0.2264, 0, 0.51], ["O", "2a", 0.4158, 0, 0.2949], ["O", "2a", 0.4811, 0, 0.9752], ["O", "2a", 0.5596, 0, 0.6658], ["O", "2a", 0.7613, 0, 0.462], ["O", "2a", 0.8093, 0, 0.1097], ["O", "4b", 0.1334, 0.185, 0.2171], ["O", "4b", 0.3378, 0.3095, 0.7491]], "relaxed_in": "r²SCAN+U (U = 3 eV on W and 2.7 eV on Mo)", "starting_structure": "a calculated one from the Materials Project"}, "values": {"neel_temperature_K": null, "mean_field_temperature_K": null, "curie_weiss_temperature_K": -7.9, "model_keeps_the_order": false, "magnon_bandwidth_meV": null, "mean_spins_with_what_they_induce_μB": {"Mo": 1.0}, "chief_couplings": [{"pair": "Mo–Mo", "distance_Å": 5.19, "neighbours": 4, "spins": "parallel", "J_meV": 0.13}, {"pair": "Mo–Mo", "distance_Å": 6.38, "neighbours": 2, "spins": "parallel", "J_meV": -0.45}, {"pair": "Mo–Mo", "distance_Å": 7.75, "neighbours": 2, "spins": "opposed", "J_meV": -0.01}, {"pair": "Mo–Mo", "distance_Å": 8.56, "neighbours": 4, "spins": "opposed", "J_meV": -0.42}]}, "ground_state": {"method": "r²SCAN+U", "program": "dft", "energy_above_hull_meV_per_atom": 0, "magnetic_order": "antiferromagnetic"}, "notes_on_the_results": {"notes": ["They are fitted to E = −Σ J e·e over pairs of unit vectors, so a positive J favours parallel spins. There are 4 couplings, out to 8.6 Å, which take in those of longer bonds. The fit has no separate term for one bond within that reach, at 8.18 Å, so its coupling is either missing or taken in by others. The fit misses the energies by 0.01 meV per spin, where those energies span 2.2 meV per spin.", "All of one atom's couplings add up to: Mo +1.32 meV. In such a sum each counts as positive where it favours this order. In the model, parallel spins lie 1.7 meV per spin above this order, with the structure held.", "Cooled in UppASD, the model ends in a spiral or canted state, 0.13 meV per spin below this order. That gain is 16.4% of the cooled state's energy. In that state the Mo–Mo pairs at 6.38 Å that are parallel in this order have a mean cosine of −0.29, and the Mo–Mo pairs at 8.56 Å that are opposed in this order have a mean cosine of −0.60.", "In a classical Monte Carlo (UppASD) the cooled state orders at 3.3 K, against 6.0 K in mean field. Since that state isn't the collinear order that was calculated, neither of its temperatures is given as a value. The order's stiffness depends on distant couplings, which stand in for all longer ones, so the Monte Carlo's figure is rough."]}, "run_times": {"this_property": ["r²SCAN+U single point, 10 runs (32 atoms, spin-polarised): from 10 s (24 k-points) to 39 s (36 k-points) on 16 vCPUs, summing to 4.0 min.", "UppASD, classical Heisenberg Monte Carlo temperature scan with the model's ground state (2 spins and 12 couplings per cell, supercells of some thousands of spins): 27 s on 16 vCPUs (Intel Xeon).", "Together these used 71 vCPU-minutes."]}}